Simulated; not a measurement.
{"formula": "CuGaO2", "space_group": "Pna2_1", "property": "spin–orbit splittings at the band edges", "method": {"name": "r²SCAN with spin–orbit coupling", "program": "dft", "known_error": "In our tests on 11 semiconductors with no atom heavier than tellurium, r²SCAN's split-off energies were typically 5% under the measured ones (in Carrier and Wei, arXiv:cond-mat/0403409), while its gaps are usually too narrow, and its spin splittings have had only one test against measurement (Sakano et al., arXiv:1205.3005)."}, "notes": ["The bands, and so the gap, were made self-consistent with spin–orbit coupling, with no atom moved.", "Coordinates of k are in the reciprocal axes of the conventional cell.", "The remaining notes are on the crystal's structure and ground state.", "r²SCAN binds monovalent Cu in oxides too weakly against divalent Cu and the metal, by about 0.1 eV for each Cu atom in our test against measurement. So it makes Cu₂O unstable against CuO and Cu, though the real one is stable.", "r²SCAN puts Cu's and Ag's filled d levels too high, so such a compound's gap is typically 0.8 to 1.5 eV too narrow, and can close."], "caution": "Some of these results are doubtful; see the notes after them.", "structure": {"cell": {"a": 5.501, "b": 6.617, "c": 5.239}, "sites": [["Cu", "4a", 0.0133, 0.1206, 0], ["Ga", "4a", 0.0801, 0.623, -0.0388], ["O", "4a", 0.0585, 0.6029, 0.6082], ["O", "4a", 0.0998, 0.1545, 0.566]], "relaxed_in": "r²SCAN", "starting_structure": "a calculated one from the Materials Project"}, "values": {"r²SCAN_gap_without_the_coupling_eV": 0.55, "r²SCAN_gap_with_the_coupling_eV": 0.53, "valence_top_at": "near k = (0.35, 0.5, 0.48)", "conduction_bottom_at": "near k = (0, 0.01, 0)", "valence_spin_splitting_meV": 2, "conduction_spin_splitting_meV": 3, "conduction_spin_splitting_coefficient_α_eV_Å": 0.14}, "measured": ["Measured: band gap 1.47 eV (powder, diffuse reflectance absorption edge).", "Measured: optical gap 1.47 eV (at an unstated temperature, by diffuse reflectance, on a powder)."], "ground_state": {"method": "r²SCAN", "program": "dft", "energy_above_hull_meV_per_atom": 174, "magnetic_order": "none"}, "notes_on_the_results": {"notes": ["r²SCAN's gap with the coupling, 0.53 eV, is well under HSE06's with spin–orbit coupling, 1.54, which can make the spin splittings many times too large.", "Without the coupling, neither edge is a threefold level that lies clear of the other bands, so no split-off energy is given.", "Spins at the valence edge: the band's two branches lie 1.6 meV apart. The edge lies 0.168 Å⁻¹ from the zone-boundary point k = (0.5, 0.5, 0.5), where time reversal makes them meet, and 11 meV higher than the band there. That is more than the splitting, so the edge has been moved by something else, and no Rashba coefficient describes it.", "Spins at the conduction edge: the band's two branches lie 2.7 meV apart. The edge lies 0.010 Å⁻¹ from Γ, where time reversal makes them meet, and under 1 meV lower than the band there. Near Γ they part by 2αk, with a linear coefficient α of 0.14 eV Å along [0 1 0] and next to nothing across it. The spins keep mostly to one axis, along [1 0 0]. Their component along it makes up 100% of their squared length, with each direction of k weighted by its splitting squared.", "The remaining notes are on the crystal's structure and ground state.", "The crystal lies 174 meV per atom above another structure of this formula, one from the Materials Project in space group R-3m."]}, "run_times": {"this_property": ["r²SCAN+SOC single point with band energies (16 atoms, 72 k-points, with a search for the band edges): 9.1 min on 16 vCPUs (AMD EPYC)."]}}